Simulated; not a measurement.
{"formula": "Y", "space_group": "P6_3/mmc", "property": "altermagnetism and spin splitting", "method": {"name": "r²SCAN", "program": "dft", "known_error": "Its classing of a given order agreed with a second analysis for all 137 antiferromagnets in our tests, so it is as sure as the calculated order and structure."}, "notes": ["The remaining notes are on the crystal's structure and ground state.", "A crystal with this formula and space group has been made, but this one began from another, predicted structure, and needn't have the same arrangement of atoms.", "r²SCAN can give a metal moments that are too large, or that the real one lacks, and can choose the wrong order."], "values": {"is_altermagnet": false, "largest_spin_moment_within_a_sphere_μB": 0.42}, "structure": {"cell": {"a": 3.63, "c": 11.789}, "sites": [["Y", "2a", 0, 0, 0], ["Y", "2c", "1/3", "2/3", 0.25]], "relaxed_in": "r²SCAN", "starting_structure": "a calculated one from the Alexandria database"}, "ground_state": {"method": "r²SCAN", "program": "dft", "energy_above_hull_meV_per_atom": 31, "magnetic_order": "antiferromagnetic"}, "notes_on_the_results": {"notes": ["In the calculated order, spins are parallel out to 3.63 Å, and opposed in all of the Y2–Y2 pairs at 6.26 Å and in none at 6.29 Å. An element's sites are numbered as they come in the structure. The real crystal's pattern can be another.", "It isn't an altermagnet, since an inversion takes one spin's atoms to the other's, which makes the two spins' bands the same at every k-point. None of the orders that were searched is one.", "The remaining notes are on the crystal's structure and ground state.", "Another structure of this formula, a measured one (COD 9010984) in space group P6_3/mmc too but with its atoms arranged differently, lies 31 meV per atom below the crystal."]}}